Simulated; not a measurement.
{"material": "amorphous Ti₀.₇Ga₀.₃O₁.₈₅ on Si", "family": "amorphous insulators on silicon, germanium and other cubic channels", "design": {"channel": "Si", "host": "Ti", "guest": "Ga", "share": 0.3, "nitrogen": 0}, "what": "one cell of amorphous Ti₀.₇Ga₀.₃O₁.₈₅", "formula": "Ga12Ti28O74", "method": "Quenched from the melt with the learned potential PET-MAD, which also gave the vibrations, and relaxed with its cell in r²SCAN (our DFT code). The gap with vibrations is from one snapshot, so its difference from the gap at rest is noisy. A gap is at Γ. It passes over one filled level for every 20 anions, and up to as many empty ones that are spread over fewer than ten atoms. The number of empty levels that are passed over is 2 in r²SCAN, 0 in HSE06, and in dielectric-dependent PBE0 0 at rest and 2 in the snapshot. So those four gaps may not all end on the same level. With no empty level passed over in each, and the same filled ones, the gaps would be 3.29, 4.54, 5.07 and 4.76 eV. Our DFT code is version 0.2.0, and VASP is version 6.6.1, in our patched build r10. PET-MAD gives forces in two ways, as the gradient of its energy and by a quicker direct prediction, which needn't agree with it. This cell was quenched with the gradient, and the glasses in the method's own check against measurements with the direct forces. The optical permittivity is from r²SCAN in VASP.", "check_against_measurements": {"summary": "This method failed its check, against internal photoemission from one group on 12 channels and photoemission from seven groups on silicon. Between channels, a change in the insulator's conduction edge over the channel's valence edge was 0.68 eV off (root mean square), where 0.5 was allowed and predicting no change gives 0.70. A change of insulator was 0.69 eV off for electrons, against 0.64, and 0.87 for holes, against 0.92. Without silica, both were about twice as far off as predicting no change. Against internal photoemission, the conduction edges of insulators other than silica lay 0.5 eV too low on silicon, on average, and 0.5 eV too high on germanium. Barriers for holes were 0.7 eV too high on average, and Al₂O₃'s and HfO₂'s on silicon 0.9 to 2.3 eV too high. Nine of the alloy channels weren't compared, SiGe among them. The channel's gap, which the barrier for electrons subtracts, is unchecked, as are the density, the permittivity and the bonds.", "properties": {}}, "caveats": ["By our own rule, a cell is partly crystallised if its cations' strongest Bragg peak is over half a perfect crystal's. Glassy ones have 0.15 to 0.4 of it, and some lie between.", "The hybrid's gaps of these glasses can miss those of real films by about 2 eV either way. Silica's is 9.9 eV against a measured 8.9 (Afanas'ev and Stesmans, 2000)."], "quench_ps": 13.8, "partly_crystallised": false, "density_g_cm3": 3.874, "optical_permittivity_zz": 4.415, "gap_ev": {"r2scan": 3.385, "hse06": 4.536, "dielectric_dependent_pbe0": 5.069, "dielectric_dependent_pbe0_with_vibrations": 4.937}, "cations": {"Ga": {"anions_around": 4.417, "median_bond_angstrom": 1.864}, "Ti": {"anions_around": 5.357, "median_bond_angstrom": 1.925}}, "largest_force_left_ev_angstrom": 0.02, "structure_from_learned_potential": {"lattice_angstrom": [[11.366, 0.0, 0.0], [0.0, 11.366, 0.0], [0.0, 0.0, 11.366]], "sites_fractional": [["O", 0.2586, 0.776, 0.9146], ["O", 0.2257, 0.2965, 0.5868], ["O", 0.9022, 0.0339, 0.9771], ["O", 0.6402, 0.3321, 0.5325], ["Ti", 0.5528, 0.7246, 0.6922], ["Ti", 0.7584, 0.5726, 0.085], ["Ga", 0.9277, 0.0992, 0.6345], ["Ti", 0.9917, 0.802, 0.2302], ["O", 0.2365, 0.7954, 0.4627], ["O", 0.3985, 0.2569, 0.4159], ["O", 0.9532, 0.2462, 0.0917], ["Ti", 0.5505, 0.3791, 0.1212], ["O", 0.7505, 0.8994, 0.1187], ["O", 0.4943, 0.6268, 0.8092], ["O", 0.0284, 0.3902, 0.7079], ["Ti", 0.4507, 0.0092, 0.8651], ["Ga", 0.9631, 0.5048, 0.6147], ["O", 0.5863, 0.5967, 0.5976], ["O", 0.2444, 0.4401, 0.3842], ["Ga", 0.0303, 0.1274, 0.0002], ["O", 0.4014, 0.0653, 0.2129], ["Ti", 0.7592, 0.3576, 0.6339], ["O", 0.105, 0.9577, 0.5338], ["Ti", 0.1371, 0.2853, 0.7246], ["O", 0.1256, 0.6029, 0.9053], ["O", 0.0626, 0.2288, 0.4346], ["Ti", 0.737, 0.0854, 0.4346], ["O", 0.3647, 0.5335, 0.9576], ["O", 0.3402, 0.9772, 0.9768], ["O", 0.2386, 0.112, 0.3659], ["O", 0.1213, 0.2081, 0.8934], ["O", 0.4118, 0.3921, 0.2021], ["O", 0.2917, 0.8538, 0.1691], ["Ti", 0.55, 0.3248, 0.4018], ["O", 0.5852, 0.1429, 0.4014], ["O", 0.5389, 0.3066, 0.9773], ["O", 0.7306, 0.1562, 0.0969], ["O", 0.8221, 0.2171, 0.6532], ["O", 0.8115, 0.208, 0.3338], ["Ti", 0.7643, 0.8395, 0.5111], ["Ti", 0.5102, 0.633, 0.9746], ["Ti", 0.553, 0.2673, 0.8248], ["O", 0.7417, 0.4089, 0.1011], ["Ti", 0.0691, 0.0488, 0.4125], ["O", 0.0926, 0.7258, 0.3233], ["O", 0.9135, 0.8006, 0.5243], ["O", 0.928, 0.7512, 0.8794], ["O", 0.6991, 0.7956, 0.6571], ["Ti", 0.1939, 0.8835, 0.0055], ["O", 0.504, 0.4861, 0.3987], ["Ti", 0.4441, 0.9105, 0.1202], ["Ti", 0.9828, 0.6425, 0.981], ["Ti", 0.3669, 0.4882, 0.7932], ["O", 0.0964, 0.9479, 0.8789], ["O", 0.9003, 0.6521, 0.1234], ["O", 0.7295, 0.9488, 0.369], ["O", 0.6869, 0.6674, 0.1924], ["Ti", 0.7949, 0.2712, 0.1765], ["Ga", 0.7638, 0.51, 0.8382], ["O", 0.6958, 0.3656, 0.7946], ["Ti", 0.2506, 0.1402, 0.1791], ["Ti", 0.2247, 0.2849, 0.4299], ["O", 0.0706, 0.7923, 0.0751], ["Ga", 0.3348, 0.879, 0.5634], ["O", 0.5558, 0.999, 0.0005], ["O", 0.8758, 0.4063, 0.5142], ["O", 0.9302, 0.3927, 0.2654], ["Ti", 0.4236, 0.0921, 0.3735], ["O", 0.2544, 0.3672, 0.824], ["O", 0.164, 0.2758, 0.2349], ["O", 0.4709, 0.3769, 0.7406], ["Ti", 0.9219, 0.9112, 0.8629], ["Ga", 0.1365, 0.9672, 0.71], ["O", 0.654, 0.7414, 0.4197], ["O", 0.6044, 0.113, 0.7927], ["Ga", 0.6653, 0.9671, 0.732], ["O", 0.1207, 0.7923, 0.6833], ["O", 0.2987, 0.9555, 0.701], ["O", 0.3992, 0.1643, 0.8368], ["O", 0.313, 0.2326, 0.0711], ["Ti", 0.5261, 0.6482, 0.459], ["Ga", 0.2803, 0.2357, 0.9195], ["Ti", 0.7243, 0.0092, 0.0159], ["Ga", 0.9257, 0.3047, 0.4028], ["Ga", 0.1946, 0.6954, 0.7878], ["Ti", 0.0781, 0.7621, 0.5208], ["O", 0.6816, 0.6145, 0.9371], ["O", 0.5422, 0.877, 0.2345], ["O", 0.4206, 0.9757, 0.469], ["O", 0.4498, 0.7589, 0.5734], ["Ga", 0.2268, 0.5665, 0.0366], ["O", 0.3956, 0.6684, 0.3545], ["O", 0.0793, 0.1317, 0.6854], ["Ti", 0.0486, 0.3587, 0.1649], ["O", 0.033, 0.9559, 0.2907], ["O", 0.1447, 0.0547, 0.0943], ["O", 0.7516, 0.9313, 0.8664], ["O", 0.5543, 0.534, 0.0976], ["O", 0.9302, 0.96, 0.7149], ["Ga", 0.2593, 0.749, 0.2954], ["O", 0.2758, 0.6076, 0.1858], ["O", 0.9106, 0.072, 0.4763], ["O", 0.5214, 0.8909, 0.7692], ["O", 0.6275, 0.3184, 0.2578], ["Ti", 0.3574, 0.5093, 0.2968], ["O", 0.2822, 0.5864, 0.7073], ["O", 0.4816, 0.7715, 0.0297], ["Ti", 0.6975, 0.8122, 0.2517], ["O", 0.8809, 0.5202, 0.9484], ["O", 0.8541, 0.7882, 0.3019], ["O", 0.8181, 0.5217, 0.688], ["O", 0.0963, 0.4815, 0.0819], ["O", 0.0588, 0.6094, 0.5499], ["O", 0.7216, 0.0006, 0.5818]]}, "structure_after_r2scan": {"lattice_angstrom": [[11.44, 0.006, 0.159], [0.006, 11.167, -0.18], [0.159, -0.18, 11.282]], "sites_fractional": [["O", 0.2594, 0.7862, 0.9075], ["O", 0.2053, 0.3199, 0.5839], ["O", 0.8981, 0.0351, 0.9775], ["O", 0.6308, 0.3493, 0.5304], ["Ti", 0.553, 0.7184, 0.6907], ["Ti", 0.7726, 0.5705, 0.0931], ["Ga", 0.923, 0.1, 0.6248], ["Ti", 0.9881, 0.7953, 0.2351], ["O", 0.2375, 0.782, 0.4634], ["O", 0.3938, 0.2541, 0.4452], ["O", 0.9547, 0.2444, 0.0905], ["Ti", 0.5594, 0.3687, 0.1322], ["O", 0.7576, 0.8929, 0.1183], ["O", 0.5043, 0.6214, 0.8169], ["O", 0.0084, 0.396, 0.7227], ["Ti", 0.4602, 0.0094, 0.874], ["Ga", 0.9548, 0.5127, 0.6255], ["O", 0.5794, 0.5927, 0.59], ["O", 0.2637, 0.4441, 0.3739], ["Ga", 0.0349, 0.1211, 0.9921], ["O", 0.4034, 0.0731, 0.2073], ["Ti", 0.7515, 0.3653, 0.6232], ["O", 0.1118, 0.9583, 0.5273], ["Ti", 0.1256, 0.2962, 0.7257], ["O", 0.1308, 0.6041, 0.8989], ["O", 0.0592, 0.228, 0.4331], ["Ti", 0.7327, 0.0943, 0.4424], ["O", 0.3625, 0.5287, 0.9521], ["O", 0.3445, 0.9806, 0.9871], ["O", 0.2404, 0.1219, 0.3569], ["O", 0.1226, 0.2145, 0.8912], ["O", 0.4375, 0.3414, 0.2403], ["O", 0.2892, 0.8534, 0.1722], ["Ti", 0.5412, 0.3264, 0.398], ["O", 0.5817, 0.147, 0.4016], ["O", 0.5489, 0.3059, 0.9811], ["O", 0.7284, 0.1544, 0.1045], ["O", 0.8068, 0.2117, 0.6058], ["O", 0.818, 0.2046, 0.338], ["Ti", 0.774, 0.8393, 0.4951], ["Ti", 0.5074, 0.6202, 0.9866], ["Ti", 0.5583, 0.2617, 0.8262], ["O", 0.7392, 0.4091, 0.1036], ["Ti", 0.0692, 0.047, 0.4071], ["O", 0.0884, 0.7197, 0.3251], ["O", 0.9174, 0.7928, 0.5284], ["O", 0.9341, 0.7499, 0.8801], ["O", 0.6959, 0.792, 0.6506], ["Ti", 0.1953, 0.8888, 0.0096], ["O", 0.5059, 0.4931, 0.3928], ["Ti", 0.4403, 0.912, 0.1248], ["Ti", 0.9911, 0.646, 0.9823], ["Ti", 0.3749, 0.4901, 0.7853], ["O", 0.0932, 0.9601, 0.885], ["O", 0.9079, 0.6562, 0.1316], ["O", 0.7228, 0.9572, 0.3664], ["O", 0.6788, 0.6638, 0.1862], ["Ti", 0.7977, 0.2708, 0.1846], ["Ga", 0.7643, 0.4988, 0.8467], ["O", 0.7058, 0.3518, 0.7912], ["Ti", 0.2571, 0.1532, 0.1726], ["Ti", 0.226, 0.2938, 0.4275], ["O", 0.0747, 0.7892, 0.0763], ["Ga", 0.3302, 0.878, 0.5614], ["O", 0.5597, 0.9955, 0.0064], ["O", 0.8739, 0.419, 0.5137], ["O", 0.9267, 0.3966, 0.2658], ["Ti", 0.4189, 0.0956, 0.3736], ["O", 0.255, 0.3722, 0.8134], ["O", 0.1616, 0.2864, 0.2354], ["O", 0.4803, 0.3727, 0.742], ["Ti", 0.9209, 0.911, 0.8597], ["Ga", 0.131, 0.9743, 0.708], ["O", 0.6518, 0.7441, 0.4152], ["O", 0.6118, 0.1046, 0.7974], ["Ga", 0.6687, 0.9529, 0.7306], ["O", 0.117, 0.7951, 0.6861], ["O", 0.2916, 0.9622, 0.6975], ["O", 0.4067, 0.1649, 0.8404], ["O", 0.3089, 0.2536, 0.064], ["Ti", 0.5221, 0.6548, 0.4536], ["Ga", 0.2805, 0.2431, 0.91], ["Ti", 0.7266, 0.006, 0.0197], ["Ga", 0.9273, 0.309, 0.4049], ["Ga", 0.1996, 0.6991, 0.7813], ["Ti", 0.0793, 0.756, 0.5224], ["O", 0.6735, 0.5895, 0.9574], ["O", 0.5419, 0.8809, 0.2363], ["O", 0.4096, 0.9715, 0.4572], ["O", 0.4503, 0.7634, 0.5731], ["Ga", 0.2238, 0.5611, 0.0309], ["O", 0.4012, 0.6702, 0.3401], ["O", 0.0696, 0.1404, 0.6819], ["Ti", 0.0464, 0.3614, 0.1623], ["O", 0.0359, 0.9506, 0.281], ["O", 0.1483, 0.0635, 0.0942], ["O", 0.753, 0.9232, 0.8665], ["O", 0.505, 0.5201, 0.1279], ["O", 0.9332, 0.9648, 0.7133], ["Ga", 0.2572, 0.7405, 0.2934], ["O", 0.2741, 0.5985, 0.1811], ["O", 0.9135, 0.051, 0.4681], ["O", 0.519, 0.8873, 0.7747], ["O", 0.6486, 0.3261, 0.2693], ["Ti", 0.3775, 0.5056, 0.2779], ["O", 0.2975, 0.594, 0.7002], ["O", 0.4786, 0.7645, 0.035], ["Ti", 0.6921, 0.816, 0.2503], ["O", 0.8836, 0.5243, 0.9498], ["O", 0.8468, 0.7909, 0.3163], ["O", 0.806, 0.5304, 0.6939], ["O", 0.0876, 0.4868, 0.0756], ["O", 0.0638, 0.602, 0.5572], ["O", 0.7251, 0.9947, 0.5809]]}, "run_times": ["r²SCAN and HSE06 on the channel's crystal in our DFT code (8 atoms): 26 s on 16 vCPUs (Intel Xeon).", "melt and quench of the insulator on the channel with PET-MAD, 10 runs (218 atoms): 1,131 to 3,279 s each on 16 vCPUs (AMD EPYC).", "r²SCAN relaxation of the stack in our DFT code, 10 runs (218 atoms): 140 to 341 s each on 16 vCPUs (AMD EPYC, Intel Xeon).", "melt, quench and vibrations of the glass with PET-MAD, on its energy's gradient, 6 runs (114 atoms): 4,845 to 5,196 s each on 4 vCPUs (AMD EPYC).", "r²SCAN relaxation of the glass in our DFT code, 6 runs (114 atoms): 196 to 610 s each on 16 vCPUs (AMD EPYC).", "levels of the glass in our DFT code, once with HSE06 and twice with dielectric-dependent PBE0, 6 runs (114 atoms): 370 to 831 s each on 16 vCPUs (AMD EPYC, Intel Xeon)."]}